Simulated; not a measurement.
{"formula": "Bi3FeMo2O12", "space_group": "C2/c", "property": "the electronic and static permittivities, Born charges and optical vibrations at Γ", "method": {"name": "the dielectric response, starting from the crystal as relaxed in PBEsol", "program": "our DFT code", "run_in": "PBEsol", "as_run": ["Our DFT code calculated the response to a field and the vibrations at Γ by perturbation theory in PBEsol, for the relaxed crystal, in its magnetic order and averaged over that order's domains."], "by_quantity": ["birefringence: PBEsol, of the electrons alone, at long wavelengths; in size", "refractive index: PBEsol, of the electrons alone, at long wavelengths"], "in_general": "Perturbation theory gives the electronic permittivity and, except in most magnets, the Born charges. Where it can't take the ground state's functional, another stands in. Harmonic vibrations give the ions' part. Against measurements, r²SCAN's electronic permittivity was typically 5% off (HSE06's 2%), at worst 31% high or 66% low, and the top frequency 3%. Across 120 crystals, r²SCAN's static permittivity was typically 4% off below 20, and 21% above. Our DFT code gives the electrons' response and force constants. A repeat uses VASP. Our own scripts take slopes where runs give only forces or Berry phases, impose symmetry and sum rules, find the modes, and apply Gonze and Lee's formulas."}, "notes": ["Our DFT code calculated the response to a field and the vibrations at Γ by perturbation theory in PBEsol, for the relaxed crystal, in its magnetic order and averaged over that order's domains."], "caution": "Some of these results are doubtful; see the notes after them.", "values": {"electronic_permittivity": 6.57, "static_permittivity": 27.3, "refractive_index": 2.564, "birefringence": 0.182, "lowest_optical_vibration_at_Γ_in_cm⁻¹": 51, "highest_vibration_at_Γ_without_the_longitudinal_shift_in_cm⁻¹": 875, "highest_vibration_at_Γ_with_the_longitudinal_shift_in_cm⁻¹": 879}, "structure": {"cell": {"a": 16.843, "b": 11.582, "c": 5.268, "beta": 107.83}, "sites": [["Bi", "4e", 0, 0.1494, 0.25], ["Bi", "8f", 0.1517, 0.3865, 0.4076], ["Fe", "4e", 0, 0.6225, 0.25], ["Mo", "8f", 0.168, 0.1272, 0.9211], ["O", "8f", 0.0501, 0.2934, 0.5306], ["O", "8f", 0.088, 0.4563, 0.0007], ["O", "8f", 0.0903, 0.0451, 0.6907], ["O", "8f", 0.1155, 0.2079, 0.1176], ["O", "8f", 0.218, 0.2123, 0.7386], ["O", "8f", 0.2462, 0.0402, 0.1427]], "relaxed_in": "PBEsol", "starting_structure": "a calculated one from the Materials Project"}, "notes_on_the_results": {"notes": ["Electronic permittivity ε∞, with the ions held: 6.03 along b, and from 6.74 to 6.95 in the plane of a and c, with a mean of 6.57. Well below the gap and above the vibrations, the mean gives a refractive index of 2.564, and the birefringence is 0.182. In PBEsol, whose gaps are usually too narrow, the least direct gap is only 1.31 eV, and spin–orbit coupling is left out, so the index and the figures that follow from it may be far off.", "Born charges in e, as means over directions, with their range over an element's sites: Bi +5.03 to +5.26, Fe +3.36, Mo +5.36, O −2.72 to −2.11.", "Static permittivity, with the ions free and the cell held: 27.3 along b, and from 26.3 to 28.4 in the plane of a and c, with a mean of 27.3. Of the 20.8 that the ions add to the mean, 4.04 comes from the vibration at 78 cm⁻¹ (kinetic energy 37% Bi, 35% Mo and 28% O), 3.16 from that at 112 cm⁻¹ (46% O, 31% Bi and 23% Mo) and 2.38 from that at 82 cm⁻¹ (38% Mo, 33% O and 24% Bi). The lowest vibration that adds 0.1 or more is at 63 cm⁻¹ (48% Bi, 32% Mo and 18% O), and adds 0.16. The polar vibrations' mean frequency, weighted by what each adds and taken over inverse squares, is 108 cm⁻¹.", "Optical vibrations at Γ, without the longitudinal shift, run from 51 to 875 cm⁻¹, and number 105. The lowest one's kinetic energy is 86% Bi, and the highest one's 98% O. With the field that a long polar wave brings, the highest frequency in any direction is 879 cm⁻¹."], "on_the_method": {"caveats": ["In PBEsol, whose gaps are usually too narrow, the least direct gap is only 1.31 eV, and spin–orbit coupling is left out, so the index and the figures that follow from it may be far off."]}}, "run_times": {"this_calculation": ["Our DFT code, PBEsol DFPT Γ-point phonons, permittivity and Born charges with their ground state (72 atoms, 3×3×3 k-mesh, 4×4×4 k-mesh for the field's response in a reduced basis, spin-polarised): 15 h on 32 vCPUs (AMD EPYC)."]}}